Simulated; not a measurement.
{"step": "NH2* → NH* + H*", "covered_by": "Si*, 14 in the cell, or 14.4 a nm²", "face": "CsCl-type RuSi(110)", "about": "Part of a network of reactions for the thermal atomic layer deposition of RuSi on itself. The slab was cut from the crystal at rev-vdW-DF2's lattice (a = 2.931 Å), and is 6.3 Å thick, with its lowest 50% of atoms held and Ru and Si outermost. In rev-vdW-DF2 it had the lowest surface energy of 8 endings of 5 low-index faces that aren't polar, each in its smallest cell, at chemical potentials midway between those of the film's equilibria with its two neighbouring solids. In rev-vdW-DF2's tests of this slab with Cl, CO and an adatom, a finer k-mesh than the energies' moved an energy of adsorption by up to 0.03 eV (1.5%), a wider cell (where the site was the same) by 0.02 eV (1.1%), and more held layers by 0.04 eV (2.2%), where the percentages are of those energies' mean size. The film is taken to be this form of the crystal, though it may grow in another, or be amorphous.", "method": "Plane-wave PAW DFT in our DFT code. rev-vdW-DF2 made the structures and vibrations, from starts that learned potentials proposed, and r²SCAN+rVV10, optB88-vdW and RPBE are single points on those structures. optB88-vdW is close kin to rev-vdW-DF2, so their agreement shows little. RPBE has no dispersion, so it binds large fragments too weakly, to the slab and to each other. A star marks what is adsorbed. Energies are electronic, with no zero-point energy unless they say so. PET-MAD ran with D3 dispersion. The slab is Ru32Si32, with its lowest 32 atoms held, in a cell of 0.97 nm² by 22.5 Å, with a dipole correction. Its k-mesh is 2×2 shifted for structures and 3×3 for energies, which are extrapolated from a Gaussian smearing of 0.2 eV. Each energy had a search for lower electronic states. rev-vdW-DF2's also tested for a magnet, and the other methods have spin only where it found one. In a bond or a structure the slab's atoms are marked (s) and the layer's (l), and z is from the slab's highest atom under the layer alone. Atoms count as bonded within 1.22 times the sum of their covalent radii plus 0.1 Å, and hollows of different stacking aren't told apart. Wavenumbers are with the slab held still, so by the reduced mass the stretch of a bond to one of its atoms is too low, by up to about half where that atom is much the lighter. The layer is held still too, so the stretch of a heavy atom's bond to one of its light atoms can be several times too low. The layer serves as the surface. Its atoms stay near their places in the lowest arrangement found in which all touch the slab, and none of the slab's moves by over about 1.8 Å. Each energy is taken against that layer alone. Whatever the equation names is added to the whole layer. Whether such a layer would form, or last at a process's temperature, isn't tested here. Each reactant and product is at its lowest found, in a cell of its own with the whole layer.", "the_layer_alone_in_rev-vdW-DF2": {"copies_by_their_bonds": {"Si to 1 Ru and 1 Si": 10, "Si to 2 Ru and 1 Si": 4}, "contacts_of_bonding_length_between_copies": {"Si–Si": 22}}, "search": "The learned potential PET-MAD began 18 scans and 40 guesses with the bonds half made, and refined the lowest. DFT tried 3 of its lowest paths, and a lower one may exist. Moves between sites are taken to be faster than the step.", "known_errors": ["Against 15 barriers of small molecules on Ru, Rh, Ir and NiAl, derived from measurements (three are those of functionals that match molecular beams, one of them RPBE), the mean absolute error was 0.41 eV (46% of the mean size) in rev-vdW-DF2, 0.50 (55%) in r²SCAN+rVV10, 0.35 (39%) in optB88-vdW and 0.16 (18%) in RPBE. On average rev-vdW-DF2 put the 7 from the gas 0.56 eV (77%) too low, the 5 splittings on the surface 0.29 eV (31%) too low and the 3 recombinations 0.28 eV (22%) too high. In rev-vdW-DF2, 29 differences between them of over 0.2 eV (0.87 on average) were 58% off, and 86% had the right sign. So rev-vdW-DF2 missed our pass mark (0.2 eV and 25%, with differences under 50% off and 85% right in sign). RPBE met it. Trends between faces are barely tested. No measured case had a halogen, a precursor or a large ligand, or was on Mo or a silicide.", "That check is of clean faces. Among spectators only two values were checked, water's binding among O on Ru and CO's barrier to burning among O on Rh (with 0.44 of a layer, against the measured 0.5), and the mean absolute error was 0.18 eV (20% of the mean size) in rev-vdW-DF2, 0.33 (37%) in r²SCAN+rVV10, 0.18 (21%) in optB88-vdW and 0.27 (30%) in RPBE. These are too few for a pass.", "A lower arrangement may exist. A fragment that is no step's reactant has seldom had such a start.", "Of 161 random states and tops on covered faces, a search twice as long from another seed found one lower by over 0.1 eV for 29 (18%), by 1.12 eV at most, and only a higher one for 25. It found one for 1 of the 2 that had none.", "In 14 random cases with no spin in the narrower cells, VASP's r²SCAN+rVV10 gave the saddles' heights over their two ends within 0.008 eV of this program's on average (1.0% of their mean size), and 0.04 eV at worst."], "outcome": "The top is a saddle that was converged on DFT's forces, with a negative curvature along its mode. DFT relaxations from its two sides gave the structures before and after it. Those could stop at 0.05 eV/Å, so either may be a shelf and no true minimum.", "top_above_the_reactants_eV": {"covered": {"rev-vdW-DF2": 0.63, "r²SCAN+rVV10": 0.48, "optB88-vdW": 0.65, "RPBE": 0.93, "range": "0.45 eV, 67% of their mean size (0.17 eV without RPBE)"}, "clean": {"rev-vdW-DF2": 0.98, "r²SCAN+rVV10": 0.97, "optB88-vdW": 1.09, "RPBE": 1.22}}, "top_above_the_products_eV": {"covered": {"rev-vdW-DF2": 0.92, "r²SCAN+rVV10": 0.86, "optB88-vdW": 1.03, "RPBE": 1.02, "range": "0.17 eV, 18% of their mean size (0.17 eV without RPBE)"}, "clean": {"rev-vdW-DF2": 1.01, "r²SCAN+rVV10": 1.04, "optB88-vdW": 1.05, "RPBE": 0.99}}, "reaction_energy_eV": {"covered": {"rev-vdW-DF2": -0.3, "r²SCAN+rVV10": -0.38, "optB88-vdW": -0.39, "RPBE": -0.09, "range": "0.30 eV, 103% of their mean size (0.09 eV without RPBE)", "signs": "agree"}, "clean": {"rev-vdW-DF2": -0.02, "r²SCAN+rVV10": -0.07, "optB88-vdW": 0.04, "RPBE": 0.22}}, "rise_of_the_top_from_the_clean_face_eV": {"rev-vdW-DF2": -0.64, "r²SCAN+rVV10": -0.76, "optB88-vdW": -0.76, "RPBE": -0.76, "range": "0.12 eV, 16% of their mean size (0.12 eV without RPBE)", "signs": "agree"}, "rates": {"about": "By transition-state theory, at kT/h over the highest in free energy of the top and the two sides, with no tunnelling, diffusion or count of equivalent paths. Where two fragments meet, a constant is per site, and is to be multiplied by both coverages. The adsorbate's atoms vibrate harmonically on a rigid slab, with imaginary modes and those under 50 cm⁻¹ raised to that, which understates the entropy of what is loosely bound. They leave out the layer's own vibrations and the entropy of its arrangements.", "°C": [200, 300, 400], "forward": {"rev-vdW-DF2_zero_point_change_to_the_top_eV": -0.13, "rev-vdW-DF2_prefactor_over_the_top_at_300_°C_per_s": "4.3e+11", "log10_rate_constant_per_s": {"rev-vdW-DF2": [6.4, 7.2, 7.9], "r²SCAN+rVV10": [7.9, 8.5, 8.9], "optB88-vdW": [6.1, 7.0, 7.7], "RPBE": [3.1, 4.5, 5.6], "range": [4.8, 4.0, 3.3], "range_without_RPBE": [1.8, 1.5, 1.2]}}, "backward": {"rev-vdW-DF2_zero_point_change_to_the_top_eV": -0.06, "rev-vdW-DF2_prefactor_over_the_top_at_300_°C_per_s": "4.9e+12", "log10_rate_constant_per_s": {"rev-vdW-DF2": [3.4, 5.1, 6.2], "r²SCAN+rVV10": [4.1, 5.6, 6.7], "optB88-vdW": [2.2, 4.1, 5.4], "RPBE": [2.4, 4.2, 5.5], "range": [1.9, 1.5, 1.3], "range_without_RPBE": [1.9, 1.5, 1.3]}}}, "in_rev-vdW-DF2": {"apart": {"NH2*": "N to 1 Si", "H*": "H to 1 Si", "NH*": "N to 2 Si"}, "along_the_path": {"before": {"eV_against_the_top_on_the_structures_mesh": -0.61, "parting_N1–H3_Å": 1.03, "bonded": "N to 2 Si"}, "top": {"eV_against_the_top_on_the_structures_mesh": 0.0, "parting_N1–H3_Å": 1.44, "bonded": "N to 2 Si; H to 1 Si"}, "after": {"eV_against_the_top_on_the_structures_mesh": -0.56, "parting_N1–H3_Å": 2.51, "bonded": "N to 2 Si; H to 1 Si"}}, "at_the_top": {"bonds_to_the_slab_Å": {"N1–Si(l)": [1.82, 1.85], "H3–Si(l)": [1.72]}, "own_bonds_Å": {"N1–H2": 1.03}, "bader_charge_e": -1.33, "bader_charges_e": {"N1": -1.69, "H2": 0.38, "H3": -0.02}, "work_function_eV": {"the_layer_alone": 4.31, "with_it": 3.94}, "wavenumbers_cm-1": "1193i 362 485 537 644 934 979 1192 3346", "structure_Å": "N1 0.00 0.00 3.11; H2 -0.05 0.34 4.08; H3 0.60 -1.31 3.07; Si(l) 1.39 0.68 2.10; Si(l) -1.59 -0.02 2.22; Si(l) 1.46 -2.30 1.97"}}, "doubts": ["Some of these results are doubtful; see the notes after them."], "notes_on_the_results": {"doubts": ["NH2* moves an atom of the slab or the layer by 0.87 Å, so it doesn't simply lie on the face as that was cut.", "H* moves distant atoms of the slab or the layer by up to 1.03 Å, so its energy may include a change of the face itself."]}, "run_times": ["a search for a fragment's layers with the learned potential PET-MAD (84 atoms): 1,604 s on 16 vCPUs (AMD EPYC).", "anneals by molecular dynamics, and relaxations with a learned potential, and not DFT (78 atoms): 102 s on one shared H100.", "relaxations with a learned potential, and not DFT (78 atoms): 2 s on one shared H100.", "rev-vdW-DF2 relaxation of a slab in our DFT code, 5 runs (78 atoms): 53 to 138 s each on 16 vCPUs (AMD EPYC, Intel Xeon).", "rev-vdW-DF2 single point on a slab in our DFT code, with a search for lower electronic states, 3 runs (78 to 81 atoms): 16 to 235 s each on 16 vCPUs (AMD EPYC).", "a search for a fragment's poses with the learned potential PET-MAD (81 atoms): 240 s on 16 vCPUs (Intel Xeon).", "a search for a step's saddles with the learned potential PET-MAD (81 atoms): 460 s on 16 vCPUs (Intel Xeon).", "rev-vdW-DF2 search for a saddle and its ends in our DFT code, with the learned potential PET-MAD choosing the steps (81 atoms): 719 s on 16 vCPUs (Intel Xeon).", "r²SCAN+rVV10 single point on a slab in our DFT code, with a search for lower electronic states, 2 runs (78 to 81 atoms): 140 to 184 s each on 16 vCPUs (AMD EPYC, Intel Xeon).", "optB88-vdW single point on a slab in our DFT code, with a search for lower electronic states, 2 runs (78 to 81 atoms): 36 to 49 s each on 16 vCPUs (AMD EPYC, Intel Xeon).", "RPBE single point on a slab in our DFT code, with a search for lower electronic states, 2 runs (78 to 81 atoms): 33 to 84 s each on 16 vCPUs (AMD EPYC, Intel Xeon).", "rev-vdW-DF2 force constants of an adsorbate by finite differences in our DFT code (81 atoms): 155 s on 16 vCPUs (AMD EPYC)."]}